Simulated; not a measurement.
{"material": "amorphous SiO₂/largely crystalline HfO₂ with an oxide layer of 75% Ba and 25% Lu", "family": "dipole layers between amorphous silica and largely crystalline hafnia", "design": {"dopant": "Ba", "codopant": "Lu", "share": 25}, "added_cations_1e14_per_cm2": {"Ba": 5.44, "Lu": 1.81}, "method": "Learned potentials made this structure. NEP89 quenched the two films, and PET-MAD relaxed them, and then, with every mass set to 25 u, melted the middle of the stack at 5000 K, held it at 3200 K for 4.5 ps, cooled it to 1400 K in 9 ps and then to 100 K, and relaxed it. r²SCAN at 500 eV (PAW, Γ point, dipole correction) then relaxed it for up to 12 steps, towards 0.12 eV/Å. Atoms tagged 0 stayed where the potentials put them, and those tagged 2 moved as one body. The undoped stacks' and crystalline oxides' values were calculated beforehand in the DFT code, with the same PAW files. A threshold shift is the vacuum step of a blank, which is the same stack with a layer of HfO₂, less this stack's.", "check_against_measurements": "This method missed its check: for six elements, differences between mean shifts were 0.32 V off, where 0.25 was allowed and predicting no change gives 0.44. That supports a large change's direction, and not its size. The other quantities are unchecked. No measured shift was compared for Ba. No measured shift was compared for Lu.", "limits": "There is no silicon channel, gate metal or fixed charge, and the layer was put at the interface by hand. The potentials have no explicit long-range electrostatics. PET-MAD's energies favour large dipoles more than r²SCAN's do, so it probably exaggerates differences between layers. The slab's free faces can set its gap. The melt's height is fixed by an assumed volume for each oxide, which the added thickness mostly repeats.", "note": "This is one small glass. Its step scatters from glass to glass by 0.6 to 1.2 V, depending on the layer, so only the mean of many is a prediction. A state's shares are as the DFT code divides it among the atoms, and another division would give other shares.", "zero_of_the_shifts": "The blank only adds HfO₂ to HfO₂, which should shift nothing, yet its vacuum step lies 0.26 ± 0.05 V from that of the stack with no layer, for an unknown cause. So the zero of these shifts is unsure by about that much, and those from the blank were mostly more negative than the measured ones.", "threshold_shift_of_all_cells_V": {"mean": -1.091, "standard_error": 0.083, "cells": 128, "mean_from_the_stack_with_no_layer": -0.827}, "r2SCAN": {"vacuum_step_hafnia_less_silica_eV": 1.183, "slab_gap_eV": 3.017, "highest_filled_state_shares": {"Si": 0.0, "O": 0.95, "Hf": 0.05, "Ba": 0.0, "Lu": 0.0}, "lowest_empty_state_shares": {"Si": 0.18, "O": 0.72, "Hf": 0.0, "Ba": 0.1, "Lu": 0.0}, "threshold_shift_V": -2.877, "largest_force_left_eV_per_angstrom": 0.611, "dopants": {"Ba": {"effective_coordination_number": 4.41, "oxygen_bond_angstrom": 2.595, "share_of_its_oxygens_on_Si": 0.45, "share_of_its_oxygens_on_Hf": 0.45}, "Lu": {"effective_coordination_number": 4.53, "oxygen_bond_angstrom": 2.154, "share_of_its_oxygens_on_Si": 0.25, "share_of_its_oxygens_on_Hf": 0.62}}, "Si_O_Si_bridges": 45, "oxygens_on_one_Si": 6, "O_O_bonds": 0}, "structure_from_the_learned_potentials": {"cell_angstrom": [10.5, 10.5, 30.0], "elements": "Si O O O O O Si O O O O O Si Si O Si O O O Si O O O Si O Si Si Si O O Si Si O Si Si Si O O O Si Si O Si O O Si O O O O O Si O Si O O O O Si O Si O Si O O O O O O O O O O O O O O O Hf Hf O O O O O Hf Hf Hf Hf O O O O O O O Hf O Hf Hf O Hf O Hf Hf O O O O O Hf O O O O O O Hf O O O Hf O O Hf Hf O Hf O O Hf O Hf Hf O Hf O O O O O O Hf Hf Ba O O Ba Lu Lu O O O O O Ba Ba O Ba O Ba", "tags": "11011111001111111000010010000111011000100000100000101010101000101110011111122212122121211121221121222221222111211212211212111112221221221112221111111111111111111", "positions_angstrom": [[9.915, 1.977, 11.956], [2.755, 3.736, 12.724], [5.498, 1.942, 8.013], [5.293, 8.06, 12.217], [8.35, 1.556, 12.16], [3.497, 7.817, 10.275], [2.484, 6.71, 9.634], [1.235, 10.084, 14.846], [8.62, 5.064, 6.913], [3.021, 6.167, 8.219], [9.388, 8.427, 13.85], [7.445, 3.691, 11.236], [4.829, 8.594, 10.756], [7.148, 2.665, 12.472], [3.622, 6.184, 12.654], [10.002, 4.998, 13.049], [6.215, 5.852, 11.634], [2.45, 4.68, 6.01], [6.457, 4.384, 8.242], [3.416, 8.642, 6.474], [3.221, 0.674, 7.653], [8.05, 5.78, 9.591], [1.993, 8.897, 7.27], [6.089, 3.212, 7.19], [4.091, 2.64, 14.915], [8.752, 9.887, 7.535], [2.376, 6.126, 6.704], [6.188, 8.374, 8.025], [5.011, 3.895, 6.187], [3.847, 1.84, 10.153], [2.414, 5.211, 12.228], [4.4, 1.188, 11.535], [9.232, 0.253, 6.236], [7.65, 5.288, 11.102], [2.987, 2.504, 13.801], [0.744, 7.982, 7.796], [3.233, 3.182, 8.006], [9.786, 8.64, 7.708], [1.086, 7.539, 9.352], [7.53, 5.58, 8.029], [8.826, 3.444, 6.814], [0.48, 1.343, 7.853], [0.002, 1.269, 6.293], [3.533, 9.895, 5.444], [0.985, 5.748, 12.84], [3.462, 3.5, 6.406], [7.404, 2.807, 6.343], [4.726, 8.61, 7.407], [8.807, 0.345, 8.854], [3.287, 2.171, 5.499], [5.668, 6.283, 14.273], [3.953, 1.818, 8.554], [1.558, 2.228, 14.529], [2.821, 0.724, 6.046], [2.261, 5.454, 10.62], [9.991, 2.781, 5.886], [5.799, 1.808, 12.071], [9.069, 2.975, 8.356], [5.231, 6.491, 12.79], [6.768, 6.92, 7.607], [9.789, 1.638, 8.913], [0.836, 6.633, 6.866], [0.528, 0.962, 14.492], [7.237, 9.408, 7.361], [4.593, 10.145, 11.085], [10.345, 1.818, 10.406], [10.201, 3.477, 12.458], [3.229, 7.18, 5.793], [1.272, 0.677, 5.532], [8.897, 5.733, 12.071], [9.663, 1.38, 15.267], [6.025, 8.494, 9.651], [1.319, 3.622, 18.897], [3.742, 5.292, 20.923], [0.99, 8.859, 20.521], [10.094, 5.365, 24.507], [2.037, 5.371, 24.546], [7.605, 3.623, 22.738], [2.427, 1.9, 19.365], [0.889, 0.116, 24.127], [6.305, 8.87, 20.571], [10.132, 3.615, 22.55], [2.038, 8.865, 24.547], [6.615, 9.993, 15.089], [4.839, 5.377, 24.488], [7.773, 5.35, 19.043], [3.47, 8.87, 23.012], [10.328, 3.62, 20.427], [2.548, 8.861, 19.102], [1.344, 0.224, 18.884], [4.84, 1.876, 24.49], [8.997, 8.877, 20.805], [10.131, 7.117, 22.55], [4.88, 7.122, 22.53], [3.843, 0.281, 18.845], [7.514, 2.103, 16.99], [8.722, 5.373, 23.034], [2.661, 8.839, 17.145], [8.722, 1.873, 23.034], [0.89, 7.118, 24.129], [7.607, 7.125, 22.739], [6.13, 0.125, 24.122], [4.839, 8.874, 24.486], [10.377, 0.138, 20.381], [0.891, 3.617, 24.129], [2.351, 0.117, 22.728], [4.879, 3.62, 22.534], [8.979, 5.322, 20.852], [9.069, 0.278, 18.846], [3.809, 6.977, 18.968], [6.132, 3.624, 24.121], [9.13, 7.008, 18.896], [6.477, 3.657, 18.848], [7.279, 5.375, 24.551], [3.724, 1.927, 20.893], [2.354, 3.62, 22.732], [10.094, 8.873, 24.506], [7.711, 1.92, 19.102], [1.021, 5.363, 20.766], [2.041, 1.866, 24.546], [3.788, 8.911, 20.807], [6.132, 7.125, 24.119], [3.803, 3.672, 18.823], [8.506, 8.835, 17.134], [5.225, 7.128, 20.372], [7.826, 8.808, 19.074], [9.048, 3.586, 18.867], [3.471, 1.87, 23.015], [7.282, 1.876, 24.556], [7.604, 0.126, 22.74], [2.466, 5.356, 19.372], [7.279, 8.876, 24.552], [3.47, 5.372, 23.014], [5.203, 0.077, 20.337], [2.351, 7.12, 22.727], [8.722, 8.876, 23.033], [6.28, 5.389, 20.588], [8.963, 1.903, 20.871], [1.317, 7.007, 18.816], [4.878, 0.123, 22.533], [10.099, 1.867, 24.503], [10.13, 0.113, 22.547], [10.406, 7.103, 20.421], [5.157, 3.637, 20.406], [5.259, 4.201, 16.549], [7.292, 3.206, 13.959], [6.245, 1.832, 20.558], [4.263, 10.457, 16.196], [8.602, 3.458, 15.742], [8.087, 0.199, 16.35], [7.753, 5.03, 16.9], [0.996, 1.886, 20.769], [0.202, 0.856, 12.82], [6.581, 0.031, 18.641], [9.626, 5.037, 14.586], [0.434, 8.077, 16.494], [7.724, 7.114, 15.441], [6.602, 7.121, 18.737], [7.474, 9.623, 12.865], [3.328, 1.258, 12.737], [0.878, 8.672, 12.692]]}, "structure_after_r2SCAN": {"cell_angstrom": [10.5, 10.5, 30.0], "elements": "Si O O O O O Si O O O O O Si Si O Si O O O Si O O O Si O Si Si Si O O Si Si O Si Si Si O O O Si Si O Si O O Si O O O O O Si O Si O O O O Si O Si O Si O O O O O O O O O O O O O O O Hf Hf O O O O O Hf Hf Hf Hf O O O O O O O Hf O Hf Hf O Hf O Hf Hf O O O O O Hf O O O O O O Hf O O O Hf O O Hf Hf O Hf O O Hf O Hf Hf O Hf O O O O O O Hf Hf Ba O O Ba Lu Lu O O O O O Ba Ba O Ba O Ba", "tags": "11011111001111111000010010000111011000100000100000101010101000101110011111122212122121211121221121222221222111211212211212111112221221221112221111111111111111111", "positions_angstrom": [[10.011, 1.964, 11.926], [2.948, 3.751, 12.68], [5.498, 1.942, 8.013], [5.39, 8.064, 12.198], [8.449, 1.568, 12.122], [3.521, 7.81, 10.266], [2.515, 6.703, 9.636], [1.615, 10.075, 14.594], [8.62, 5.064, 6.913], [3.021, 6.167, 8.219], [9.674, 8.334, 13.538], [7.518, 3.642, 11.025], [4.861, 8.57, 10.756], [7.181, 2.655, 12.307], [3.731, 6.21, 12.623], [10.141, 4.958, 12.986], [6.299, 5.838, 11.575], [2.45, 4.68, 6.01], [6.457, 4.384, 8.242], [3.416, 8.642, 6.474], [3.221, 0.674, 7.653], [8.105, 5.8, 9.555], [1.993, 8.897, 7.27], [6.089, 3.212, 7.19], [4.226, 2.575, 14.875], [8.752, 9.887, 7.535], [2.376, 6.126, 6.704], [6.188, 8.374, 8.025], [5.011, 3.895, 6.187], [3.811, 1.818, 10.132], [2.546, 5.206, 12.191], [4.451, 1.149, 11.467], [9.232, 0.253, 6.236], [7.729, 5.239, 11.061], [3.13, 2.524, 13.755], [0.744, 7.982, 7.796], [3.233, 3.182, 8.006], [9.786, 8.64, 7.708], [1.106, 7.528, 9.348], [7.53, 5.58, 8.029], [8.826, 3.444, 6.814], [0.48, 1.343, 7.853], [0.002, 1.269, 6.293], [3.533, 9.895, 5.444], [1.105, 5.741, 12.743], [3.462, 3.5, 6.406], [7.404, 2.807, 6.343], [4.726, 8.61, 7.407], [8.807, 0.345, 8.854], [3.287, 2.171, 5.499], [5.833, 6.264, 14.226], [3.953, 1.818, 8.554], [1.672, 2.262, 14.422], [2.821, 0.724, 6.046], [2.374, 5.418, 10.579], [9.991, 2.781, 5.886], [5.912, 1.706, 11.82], [9.069, 2.975, 8.356], [5.354, 6.482, 12.764], [6.768, 6.92, 7.607], [9.789, 1.638, 8.913], [0.836, 6.633, 6.866], [0.766, 0.901, 14.362], [7.237, 9.408, 7.361], [4.524, 10.101, 11.012], [10.411, 1.793, 10.364], [10.349, 3.464, 12.353], [3.229, 7.18, 5.793], [1.272, 0.677, 5.532], [8.972, 5.655, 12.046], [9.956, 1.227, 15.224], [6.049, 8.487, 9.641], [2.004, 3.637, 18.498], [4.386, 5.327, 20.547], [1.649, 8.862, 20.131], [10.752, 5.387, 24.142], [2.695, 5.393, 24.182], [8.263, 3.645, 22.374], [3.094, 1.908, 18.958], [1.547, 0.138, 23.762], [6.937, 8.942, 20.215], [10.789, 3.637, 22.185], [2.696, 8.886, 24.182], [6.837, 9.968, 14.754], [5.496, 5.399, 24.124], [8.34, 5.481, 18.8], [4.127, 8.892, 22.647], [11.024, 3.622, 20.056], [3.161, 8.85, 18.701], [1.957, 0.248, 18.496], [5.498, 1.898, 24.125], [9.666, 8.886, 20.486], [10.789, 7.139, 22.186], [5.538, 7.144, 22.165], [4.454, 0.248, 18.406], [7.985, 2.244, 16.737], [9.38, 5.395, 22.67], [3.095, 8.75, 16.747], [9.379, 1.895, 22.669], [1.547, 7.14, 23.764], [8.265, 7.147, 22.374], [6.788, 0.147, 23.757], [5.497, 8.896, 24.121], [11.053, 0.144, 20.038], [1.548, 3.638, 23.764], [3.009, 0.139, 22.364], [5.537, 3.642, 22.169], [9.65, 5.318, 20.447], [9.676, 0.233, 18.576], [4.42, 7.043, 18.605], [6.789, 3.646, 23.757], [9.755, 7.12, 18.55], [7.257, 3.701, 18.701], [7.937, 5.397, 24.186], [4.37, 1.904, 20.499], [3.011, 3.642, 22.367], [10.752, 8.895, 24.141], [8.322, 1.902, 18.857], [1.689, 5.353, 20.392], [2.699, 1.888, 24.182], [4.415, 8.945, 20.438], [6.789, 7.146, 23.754], [4.507, 3.677, 18.468], [8.918, 8.887, 16.762], [5.817, 7.196, 20.032], [8.458, 8.862, 18.785], [9.847, 3.462, 18.39], [4.128, 1.891, 22.65], [7.94, 1.898, 24.192], [8.261, 0.148, 22.375], [3.13, 5.366, 18.983], [7.937, 8.898, 24.188], [4.127, 5.394, 22.649], [5.782, 0.11, 19.966], [3.008, 7.142, 22.362], [9.379, 8.897, 22.668], [6.886, 5.481, 20.306], [9.627, 1.963, 20.513], [1.916, 6.974, 18.45], [5.536, 0.145, 22.168], [10.757, 1.889, 24.138], [10.787, 0.135, 22.183], [11.063, 7.103, 20.07], [5.804, 3.672, 20.082], [6.019, 3.936, 16.099], [7.148, 3.311, 13.725], [6.867, 1.812, 20.259], [4.395, 10.421, 15.642], [9.584, 3.48, 16.198], [8.189, 0.22, 16.128], [8.386, 5.109, 16.769], [1.67, 1.908, 20.379], [0.332, 0.823, 12.721], [7.206, 0.11, 18.256], [9.904, 4.958, 14.538], [0.796, 7.991, 16.264], [8.033, 7.056, 15.245], [7.207, 7.174, 18.424], [7.771, 9.538, 12.602], [3.442, 1.252, 12.714], [1.182, 8.673, 12.491]]}, "run_times": ["melt and quench of 2 cells with the learned potential PET-MAD, 64 runs (161 atoms): 1,954 to 5,116 s each on 4 vCPUs (AMD EPYC, Intel Xeon).", "r²SCAN relaxation, 128 runs (161 atoms): 110 to 1,022 s each on 16 vCPUs (AMD EPYC, Intel Xeon).", "HSE06 single point, 4 runs (161 atoms): 421 to 685 s each on 16 vCPUs (AMD EPYC, Intel Xeon)."]}